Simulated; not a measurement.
{"formula": "C18H14N2", "space_group": "P2_1", "property": "orbital make-up of the electronic states", "method": {"name": "r²SCAN+rVV10, with Löwdin's projections of the states", "program": "our DFT code", "known_error": "In our tests on 61 crystals, our DFT code and VASP agreed within 0.05 eV on a centre and 1 point on a share nine times in ten, but another choice of orbitals often changes a share by 10 to 60% of itself, and typically moves a centre by 0.1 eV, or by 0.3 for an early metal's d and 0.7 for a metal's p."}, "notes": ["Our DFT code projects the states on free atoms' orbitals, made orthogonal by Löwdin's method, and our own script averages over energy, so counts and shares are approximate.", "A shell's centre is the mean energy of the middle 80% of its filled states, over all its element's atoms, and its marks are the means around their 10% and 90% points. Its count includes its share of the bonds, so a formally empty shell has one too.", "Energies are from the valence-band top, and states are counted down to −12 eV. A shell may have gaps between its marks, so its centre is a mean and needn't be a level. Weight in a distant band can pull a mark far out, and the centre too.", "The shares of the highest filled and the lowest empty state are means over any states that are degenerate with them. Those within 0.3 eV can differ, since a flatter band nearby can outweigh that state.", "The rest of the states lies in shells that aren't named, such as most elements' outer s, or in no orbital, as between the atoms.", "The remaining notes are on the crystal's structure and ground state.", "In a crystal of molecules, the gap in r²SCAN+rVV10 was typically 35 to 45% narrower than by G₀W₀ in our tests."], "caution": "Some of these results are doubtful; see the notes after them.", "structure": {"cell": {"a": 7.58, "b": 5.622, "c": 14.154, "beta": 94.07}, "sites": [["C", "2a", 0.0738, 0, 0.1725], ["C", "2a", 0.1071, 0.1385, 0.0943], ["C", "2a", 0.146, 0.1178, 0.624], ["C", "2a", 0.19, 0.1963, 0.4513], ["C", "2a", 0.1962, 0.3523, 0.1108], ["C", "2a", 0.203, 0.2716, 0.2782], ["C", "2a", 0.2174, 0.2607, 0.5456], ["C", "2a", 0.2436, 0.3407, 0.3778], ["C", "2a", 0.2401, -0.007, 0.7914], ["C", "2a", 0.245, 0.4196, 0.203], ["C", "2a", 0.2473, 0.1559, 0.7179], ["C", "2a", 0.3069, 0.474, 0.5685], ["C", "2a", 0.3194, 0.0399, 0.8811], ["C", "2a", 0.3239, 0.559, 0.4026], ["C", "2a", 0.3403, 0.3692, 0.735], ["C", "2a", 0.3551, 0.6247, 0.4964], ["C", "2a", 0.4106, 0.2523, 0.8974], ["C", "2a", 0.4231, 0.4159, 0.8246], ["H", "2a", 0.0055, 0.8306, 0.1631], ["H", "2a", 0.0087, 0.1737, 0.6315], ["H", "2a", 0.0661, 0.0798, 0.0232], ["H", "2a", 0.1219, 0.0311, 0.4332], ["H", "2a", 0.1388, 0.9288, 0.6059], ["H", "2a", 0.1678, 0.8284, 0.7782], ["H", "2a", 0.2279, 0.466, 0.0524], ["H", "2a", 0.3143, 0.5859, 0.216], ["H", "2a", 0.3085, 0.9114, 0.9374], ["H", "2a", 0.3614, 0.6825, 0.3488], ["H", "2a", 0.4253, 0.6782, 0.6749], ["H", "2a", 0.4195, 0.7922, 0.5144], ["H", "2a", 0.4735, 0.2907, 0.9669], ["H", "2a", 0.4962, 0.5804, 0.8365], ["N", "2a", 0.1198, 0.062, 0.2617], ["N", "2a", 0.3484, 0.5331, 0.6622]], "relaxed_in": "r²SCAN+rVV10", "starting_structure": "a measured one from the Crystallography Open Database"}, "values": {"filled_shells": {"C 2p": {"electrons_per_atom": 2.8, "centre_eV": -5.39, "lower_mark_eV": -9.7, "upper_mark_eV": -1.7}, "H 1s": {"electrons_per_atom": 0.7, "centre_eV": -6.47, "lower_mark_eV": -10.3, "upper_mark_eV": -3.7}, "N 2p": {"electrons_per_atom": 3.5, "centre_eV": -5.15, "lower_mark_eV": -10.3, "upper_mark_eV": -1.0}}, "shares_within_0.3_eV_of_the_valence_band_top_percent": {"C 2p": 68, "N 2p": 27, "H 1s": 3, "the rest": 2}, "shares_within_0.3_eV_of_the_conduction_band_bottom_percent": {"C 2p": 78, "N 2p": 16, "H 1s": 1, "the rest": 5}, "shares_of_the_highest_filled_state_percent": {"C 2p": 66, "N 2p": 29, "H 1s": 4, "the rest": 2}, "shares_of_the_lowest_empty_state_percent": {"C 2p": 82, "N 2p": 12, "H 1s": 1, "the rest": 5}}, "ground_state": {"method": "r²SCAN+rVV10", "program": "our DFT code", "energy_above_hull_meV_per_atom": 159, "magnetic_order": "none"}, "notes_on_the_results": {"notes": ["What a shell has below the lowest energy that is counted, as in the 2s bands of N, O and F, is left out, so its count can be short. That limit may run through a band here, so the marks and centres of H 1s and N 2p may depend on it."]}, "run_times": {"this_property": ["Our DFT code, r²SCAN+rVV10 single point with density of states (68 atoms, 60 k-points, 320-point k-mesh for the density of states): 6.9 min on 16 vCPUs (Intel Xeon)."]}}